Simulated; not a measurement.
{"formula": "Cu2HgSiTe2Se2", "space_group": "C2", "property": "infrared spectrum", "method": {"name": "r²SCAN+rVV10, from the harmonic vibrations at Γ and the Born charges, with the response to a field in r²SCAN", "program": "dft", "known_error": "In our tests of r²SCAN on 200 measured infrared and Raman lines of 41 crystals, half of the frequencies were within 1.6% and nine in ten within 7%, soft ones worst, but no intensity was compared with a measurement."}, "notes": ["By symmetry, the optical modes are 10A + 11B, seen in both Raman and infrared spectra.", "Only a few kinds of bond are examined in naming a mode's motion, so it may also stretch others.", "The lines are at their harmonic, transverse frequencies. Stability away from Γ wasn't calculated. Intensities are areas, averaged over directions and for a mole of the formula as it's written. A relative one has the largest as 100. Brackets give the direction of the field that is absorbed. Only the main shares of the kinetic energy are given.", "The values leave out spin–orbit coupling.", "The remaining notes are on the crystal's structure and ground state.", "r²SCAN+rVV10 puts Cu's and Ag's filled d levels too high, so such a compound's gap is typically 0.6 to 1.1 eV too narrow, and can close."], "caution": "Some of these results are doubtful; see the notes after them.", "values": {"infrared_active_lines": 21, "strongest_line_cm-1": null}, "structure": {"cell": {"a": 12.661, "b": 5.932, "c": 5.909, "beta": 116.7}, "sites": [["Cu", "4c", 0.2499, 0, 0.2774], ["Hg", "2a", 0, 0.507, 0], ["Si", "2b", 0, 0.0332, 0.5], ["Te", "4c", 0.1391, 0.7859, 0.8607], ["Se", "4c", 0.1297, 0.2366, 0.4011]], "relaxed_in": "r²SCAN+rVV10", "starting_structure": "a calculated one from the Open Quantum Materials Database"}, "ground_state": {"method": "r²SCAN+rVV10", "program": "dft", "energy_above_hull_meV_per_atom": 31, "magnetic_order": "none"}, "notes_on_the_results": {"notes": ["In r²SCAN+rVV10 the least direct gap is only 0.23 eV, under our limit of 0.3 eV, below which the response to a field may not be converged. So the spectrum's numbers are only as calculated, and none but the number of lines counts as a value.", "The second strongest line, at 341 cm⁻¹, is 86% as strong as the strongest, so a small error could make them change places.", "The Born charges, as means over directions and each element's atoms, are 0.93 for Cu, 2.90 for Hg, 2.45 for Si, −1.45 for Te and −2.16 for Se. A line's dipole needn't follow from the mean Born charges, since their principal values run from −2.40 to −0.72 for Te and from −3.37 to −1.25 for Se.", "The highest longitudinal wave lies at 397 cm⁻¹."]}, "run_times": {"this_property": ["r²SCAN+rVV10 finite-difference Γ-point phonons with their ground state (8 atoms, 200 k-points): 3.6 min on 16 vCPUs (AMD EPYC).", "r²SCAN DFPT permittivity and Born charges with their ground state (8 atoms, 200 k-points, 9×9×9 k-mesh for the density and further k-points of its own for the field's response): 2.8 min on 16 vCPUs (AMD EPYC).", "Together these used 1.7 vCPU-hours."]}}